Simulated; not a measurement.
{"formula": "Rb3CuBr5", "space_group": "I422", "property": "orbital make-up of the electronic states", "method": {"name": "r²SCAN+U+rVV10 (U = 3 eV on Cu), with Löwdin's projections of the states", "program": "our DFT code", "known_error": "In our tests on eleven compounds of Cr to Ni, VASP's U, which acts on other orbitals than our DFT code's, gave the d states 1 to 9 points more of the valence edge, in one made the lowest empty state another band's, and moved the d states' centre up by up to 0.4 eV and the anion's p down by up to 0.6 in the five where those were compared, while another choice of orbitals often changes a share by 10 to 60% of itself."}, "notes": ["Our DFT code projects the states on free atoms' orbitals, made orthogonal by Löwdin's method, and our own script averages over energy, so counts and shares are approximate.", "A shell's centre is the mean energy of the middle 80% of its filled states, over all its element's atoms, and its marks are the means around their 10% and 90% points. Its count includes its share of the bonds, so a formally empty shell has one too.", "Energies are from the valence-band top, and states are counted down to −12 eV, or −17 for Rb 4p and Br 4p. A shell may have gaps between its marks, so its centre is a mean and needn't be a level. Weight in a distant band can pull a mark far out, and the centre too.", "The U lowers the filled states of the shell that it acts on and raises the empty ones, so these figures depend on its size.", "The shares of the highest filled and the lowest empty state are means over any states that are degenerate with them. Those within 0.3 eV can differ, since a flatter band nearby can outweigh that state.", "The rest of the states lies in shells that aren't named, such as most elements' outer s, or in no orbital, as between the atoms. Most metals' empty p shells aren't projected on, so their neighbours' counts and shares take in part of that weight.", "These states are calculated without spin–orbit coupling, which would split Br 4p and Rb 4p.", "The remaining notes are on the crystal's structure and ground state.", "In our tests on five chlorides and bromides, the gap in r²SCAN with a U was up to 1.5 eV too narrow.", "r²SCAN+U+rVV10 can choose the wrong magnetic order, or give one to a crystal that really has none.", "With a U, an order of the d orbitals can distort a crystal far more than it really does."], "caution": "The crystal's structure or ground state is in some doubt; see the notes after the results.", "values": {"filled_shells": {"Rb 4p": {"electrons_per_atom": 6.0, "centre_eV": -9.25, "lower_mark_eV": -9.5, "upper_mark_eV": -9.1}, "Cu 3d": {"electrons_per_atom": 9.4, "centre_eV": -3.43, "lower_mark_eV": -4.4, "upper_mark_eV": -1.3}, "Br 4p": {"electrons_per_atom": 5.7, "centre_eV": -1.22, "lower_mark_eV": -3.1, "upper_mark_eV": -0.2}}, "shares_within_0.3_eV_of_the_valence_band_top_percent": {"Br 4p": 95, "Cu 3d": 3, "the rest": 2}, "shares_within_0.3_eV_of_the_conduction_band_bottom_percent": {"Br 4p": 50, "Cu 3d": 47, "the rest": 3}, "shares_of_the_highest_filled_state_percent": {"Br 4p": 99, "Cu 3d": 1, "the rest": 1}, "shares_of_the_lowest_empty_state_percent": {"Cu 3d": 49, "Br 4p": 48, "the rest": 3}, "other_spins_edge_below_the_valence_band_top_eV": 0.04, "other_spins_edge_above_the_conduction_band_bottom_eV": 3.91, "top_and_bottom_have_opposite_spins": false}, "structure": {"cell": {"a": 8.967, "c": 15.125}, "sites": [["Rb", "2a", 0, 0, 0], ["Rb", "2b", 0, 0, 0.5], ["Rb", "8j", 0.1587, 0.6587, 0.25], ["Cu", "4c", 0, 0.5, 0], ["Br", "4e", 0, 0, 0.2706], ["Br", "16k", 0.1277, 0.3391, 0.0994]], "relaxed_in": "r²SCAN+U+rVV10 (U = 3 eV on Cu)", "starting_structure": "a calculated one from the Alexandria database"}, "ground_state": {"method": "r²SCAN+U+rVV10", "program": "our DFT code", "energy_above_hull_meV_per_atom": 9, "magnetic_order": "ferromagnetic", "kind_of_order_is_decided_in_this_method": false}, "notes_on_the_results": {"notes": ["The highest energy at which Rb 4p holds most of the states is −9.02 eV, and the next band begins 4.05 eV above that.", "The remaining notes are on the crystal's structure and ground state.", "The crystal's relaxation began in space group I4/mcm with 18 atoms in the primitive cell, and didn't keep that symmetry.", "The magnetic order is undecided, since the lowest states are too close to rank with confidence.", "The electrons with a U may settle in several states, and this is the lowest that a search found in this cell."]}, "run_times": {"this_property": ["Our DFT code, r²SCAN+U+rVV10 single point with density of states (18 atoms, 4×4×4 k-mesh, 8×8×8 k-mesh for the density of states, spin-polarised): 5.4 min on 16 vCPUs (Intel Xeon)."]}}